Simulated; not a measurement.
{"formula": "SrZrO3", "space_group": "Cmcm", "property": "Raman spectrum", "method": {"name": "harmonic modes at Γ, from force constants, Born charges and Raman tensors by perturbation theory in r²SCAN, with Placzek's formula for a powder's areas at 532 nm and 300 K, off resonance", "program": "The DFT code, with our own scripts for the modes, their symmetries and their areas", "known_error": "In our tests on 40 insulators, half of 110 measured Raman lines were met within 1.4%, and nine in ten within 7%; none of those crystals had an imaginary mode at Γ."}, "notes": ["Strongest means of largest area. Widths aren't calculated, and a narrow line may stand taller.", "A mode whose frequency is imaginary or zero has no Raman strength.", "Only a few kinds of bond are examined in naming a mode's motion, so it may also stretch others.", "A negative frequency is an imaginary one.", "The remaining notes are on the crystal's structure and ground state.", "A real form can lie above another if it is made at high pressure or temperature. DFT can also misrank two forms, as r²SCAN puts rutile above anatase, and hcp Co above bcc.", "The gap in r²SCAN is typically 20 to 30% too narrow, by our tests."], "caution": "Some of these results are doubtful; see the notes after them.", "structure": {"cell": {"a": 8.176, "b": 8.267, "c": 8.24}, "sites": [["Sr", "4c", 0, 0.0063, 0.25], ["Sr", "4c", 0, 0.5116, 0.25], ["Zr", "8d", 0.25, 0.25, 0], ["O", "8e", 0.2088, 0, 0], ["O", "8f", 0, 0.2882, 0.0443], ["O", "8g", 0.2036, 0.7453, 0.25]], "relaxed_in": "r²SCAN", "starting_structure": "a calculated one from the Materials Project"}, "values": {"lines_allowed_by_symmetry": 24, "strongest_line_cm-1": null, "strongest_line_percent_of_area": null, "strongest_line_efficiency_1e-9_per_cm_per_sr": null, "total_efficiency_1e-9_per_cm_per_sr": null, "lines": [{"frequency_cm-1": -82, "symmetry": "B1g", "area_percent_of_strongest": null, "kinetic_energy_and_motion": "O 78%, Sr 22%"}, {"frequency_cm-1": 92, "symmetry": "Ag", "area_percent_of_strongest": null, "kinetic_energy_and_motion": "Sr 98%"}, {"frequency_cm-1": 102, "symmetry": "Ag", "area_percent_of_strongest": null, "kinetic_energy_and_motion": "O 78%, Sr 22%"}, {"frequency_cm-1": 116, "symmetry": "B3g", "area_percent_of_strongest": null, "kinetic_energy_and_motion": "Sr 66%, O 34%"}, {"frequency_cm-1": 123, "symmetry": "B1g", "area_percent_of_strongest": null, "kinetic_energy_and_motion": "Sr 98%"}, {"frequency_cm-1": 127, "symmetry": "B1g", "area_percent_of_strongest": null, "kinetic_energy_and_motion": "Sr 78%, O 22%"}, {"frequency_cm-1": 131, "symmetry": "B3g", "area_percent_of_strongest": null, "kinetic_energy_and_motion": "O 59%, Sr 41%"}, {"frequency_cm-1": 157, "symmetry": "Ag", "area_percent_of_strongest": null, "kinetic_energy_and_motion": "Sr 75%, O 25%"}, {"frequency_cm-1": 164, "symmetry": "B3g", "area_percent_of_strongest": null, "kinetic_energy_and_motion": "Sr 85%"}, {"frequency_cm-1": 254, "symmetry": "Ag", "area_percent_of_strongest": null, "kinetic_energy_and_motion": "O 98%"}, {"frequency_cm-1": 282, "symmetry": "B2g", "area_percent_of_strongest": null, "kinetic_energy_and_motion": "O 100%"}, {"frequency_cm-1": 285, "symmetry": "Ag", "area_percent_of_strongest": null, "kinetic_energy_and_motion": "O 98%"}, {"frequency_cm-1": 296, "symmetry": "B1g", "area_percent_of_strongest": null, "kinetic_energy_and_motion": "O 99%"}, {"frequency_cm-1": 309, "symmetry": "B3g", "area_percent_of_strongest": null, "kinetic_energy_and_motion": "O 94%"}, {"frequency_cm-1": 386, "symmetry": "B1g", "area_percent_of_strongest": null, "kinetic_energy_and_motion": "O 99%"}, {"frequency_cm-1": 398, "symmetry": "Ag", "area_percent_of_strongest": null, "kinetic_energy_and_motion": "O 99%"}, {"frequency_cm-1": 402, "symmetry": "B3g", "area_percent_of_strongest": null, "kinetic_energy_and_motion": "O 99%"}, {"frequency_cm-1": 436, "symmetry": "Ag", "area_percent_of_strongest": null, "kinetic_energy_and_motion": "O 100%"}, {"frequency_cm-1": 546, "symmetry": "B2g", "area_percent_of_strongest": null, "kinetic_energy_and_motion": "O 100%; stretches Zr–O"}, {"frequency_cm-1": 553, "symmetry": "B2g", "area_percent_of_strongest": null, "kinetic_energy_and_motion": "O 100%; stretches Zr–O"}, {"frequency_cm-1": 556, "symmetry": "B1g", "area_percent_of_strongest": null, "kinetic_energy_and_motion": "O 100%; stretches Zr–O"}, {"frequency_cm-1": 734, "symmetry": "B3g", "area_percent_of_strongest": null, "kinetic_energy_and_motion": "O 99%; stretches Zr–O"}, {"frequency_cm-1": 769, "symmetry": "B1g", "area_percent_of_strongest": null, "kinetic_energy_and_motion": "O 100%; stretches Zr–O"}, {"frequency_cm-1": 799, "symmetry": "B2g", "area_percent_of_strongest": null, "kinetic_energy_and_motion": "O 100%; stretches Zr–O"}], "optical_modes_by_where_symmetry_allows_them": {"Raman": "7Ag + 7B1g + 4B2g + 6B3g", "infrared": "9B1u + 10B2u + 8B3u", "neither Raman nor infrared": "6Au"}, "mean_electronic_permittivity": 4.24}, "ground_state": {"method": "r²SCAN", "program": "dft", "energy_above_hull_meV_per_atom": 7, "magnetic_order": "none"}, "notes_on_the_results": {"notes": ["By the unsettled areas, the line of largest area above 50 cm⁻¹, at 157 cm⁻¹ and of symmetry Ag, has an efficiency of 21.3 × 10⁻⁹ per cm and steradian, and 13% of the area of all the lines above 50 cm⁻¹. Together, they have 160 × 10⁻⁹ per cm and steradian.", "The line at 254 cm⁻¹ is 86% as strong as the strongest, so a small error could make them change places.", "No strongest line or area counts as a value, since the structure is unstable as calculated.", "In the vibration at 157 cm⁻¹, with the largest move of an atom taken as 0.1 Å, the first-order changes of length include −0.06 to +0.09 Å for Sr–O (2.51 to 2.94 Å long, and changing most at 2.55).", "For the three strongest lines by the unsettled areas, the sites with at least 15% of the kinetic energy are: Sr2 (74%) in the Ag line at 157 cm⁻¹; O2 (37%), O3 (32%) and O1 (29%) in the Ag line at 254 cm⁻¹; O2 (47%), O1 (22%) and Sr2 (20%) in the Ag line at 102 cm⁻¹. An element's sites are numbered in the structure's order.", "An imaginary frequency means that in r²SCAN the crystal would distort along that vibration. Moving the atoms along the vibration at 82i cm⁻¹ would lower the space group to P2_1/m.", "Its harmonic spectrum, by frozen waves, has a mode of 82i cm⁻¹ at Γ, so the crystal may distort at 0 K, and all of this is for the undistorted structure.", "The remaining notes are on the crystal's structure and ground state.", "The crystal lies 7 meV per atom above another structure of this formula, a measured one (COD 1528398) in space group Pnma."]}, "run_times": {"this_property": ["r²SCAN DFPT Γ-point phonons, permittivity and Born charges with their ground state (20 atoms, 32 k-points, further k-points of its own for the field's response): 44 s on 16 vCPUs (AMD EPYC).", "r²SCAN DFPT Raman tensors and χ⁽²⁾ with their ground state (20 atoms, 18 k-points, 100-point k-mesh for the density and further k-points of its own for the field's response): 1.7 min on 16 vCPUs (AMD EPYC).", "Together these used 39 vCPU-minutes."]}}